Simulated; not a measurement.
{"formula": "CrNbF6", "space_group": "I4/mmm", "property": "relaxed structure and formation energy", "method": {"name": "r²SCAN+U (U = 1 eV on Cr)", "program": "dft", "known_error": "On oxides and halides with a U in our tests, it missed measured formation enthalpies by 0.03 eV per atom and volumes by 1% on average. Its competing phases and elements may have used any of our builds. Put on one zero, their energies agreed within 0.13 meV per atom in nine of ten, but about one magnetic run in fifty ended in another state."}, "notes": ["A learned potential took the relaxation's first steps, and DFT finished it. No distortion of lower symmetry was looked for, except any that an order of spins or orbitals brings, so the crystal may be unstable against one.", "The hull is built from a list of measured and predicted phases of these elements, in the same method. Most of those were relaxed by a learned potential and then loosely by DFT, which in a few left the potential's cell as it was.", "The energies of the metals with a U, and of O₂, F₂ and Cl₂, each have a shift that is fitted to measured formation enthalpies.", "In our tests on fluorides of Cr and Co, the method favoured the metal's higher valence by about 0.2 eV per metal atom, which bears on the energy above the hull.", "A label such as F1 counts that element's sites, in the structure's order.", "The formation energy is relative to Cr's fitted energy, bcc Nb and F₂'s fitted energy.", "A real form can lie above another if it is made at high pressure or temperature. DFT can also misrank two forms, as r²SCAN puts rutile above anatase, and hcp Co above bcc.", "Its gap is called direct or indirect in the zone of the magnetic cell, which is twice as large as the crystal's primitive cell and folds its bands.", "r²SCAN+U can choose the wrong magnetic order, or give one to a crystal that really has none."], "caution": "Some of these results are doubtful; see the notes after them.", "structure": {"cell": {"a": 5.659, "c": 8.593}, "sites": [["Cr", "2a", 0, 0, 0], ["Nb", "2b", 0, 0, 0.5], ["F", "4e", 0, 0, 0.2776], ["F", "8h", 0.2474, 0.2474, 0]], "relaxed_in": "r²SCAN+U (U = 1 eV on Cr)", "before_relaxation": {"source": "a calculated one from the Materials Project", "space_group": "I4/mmm", "cell": {"a": 5.767, "c": 8.704}, "sites": [["Cr", "2a", 0, 0, 0], ["Nb", "2b", 0, 0, 0.5], ["F", "4e", 0, 0, 0.2768], ["F", "8h", 0.2485, 0.2485, 0]]}}, "values": {"formation_energy_eV_per_atom": -3.048, "energy_above_hull_meV_per_atom": 41, "band_gap_eV": 0.93, "gap_is_direct": false, "least_direct_gap_eV": 0.94, "density_g_per_cm3": 3.12, "volume_Å3_per_atom": 17.2, "magnetic_order": "antiferromagnetic", "kind_of_order_is_decided_in_this_method": true, "net_moment_μB_per_formula_unit": 0.0, "dimensions_of_bonding": 3, "is_polar": false, "nearest_neighbours_Å": {"Nb–F": 1.91, "Cr–F": 1.98}, "neighbours": {"Cr": "6 F (4 at 1.98 and 2 at 2.39 Å) [CrF₆ octahedron, uneven bonds]", "Nb": "6 F (2 at 1.91 and 4 at 2.02 Å) [NbF₆ octahedron]", "F1": "1 Nb at 1.91 Å and 1 Cr at 2.39 Å (Nb–F–Cr 180°)", "F2": "1 Cr at 1.98 Å and 1 Nb at 2.02 Å (Cr–F–Nb 180°)"}, "lowest_mixture_of_other_formulas": [{"formula": "CrF3", "space_group": "R-3c", "share_of_atoms": 0.5, "formation_energy_eV_per_atom": -3.044, "structure_is_from": "the Materials Project"}, {"formula": "Nb2F5", "space_group": "Im-3m", "share_of_atoms": 0.35, "formation_energy_eV_per_atom": -3.037, "structure_is_from": "the Materials Project"}, {"formula": "NbF5", "space_group": "C2/m", "share_of_atoms": 0.15, "formation_energy_eV_per_atom": -3.356, "structure_is_from": "the Materials Project"}], "energy_above_that_mixture_meV_per_atom": 41}, "measured": ["Measured: volume 16.22 Å³/atom (293 K, diffraction)."], "notes_on_the_results": {"notes": ["Through its 6 F, Cr shares corners with 6 Nb. Through its 6 F, Nb shares corners with 6 Cr.", "Another structure of this formula, one built by analogy with a form of NbVF₆, in space group P-1, lies 9 meV per atom below the crystal. That structure has a formation energy of −3.057 eV per atom and 14.4 Å³ per atom, and is listed with 8 atoms in its primitive cell. On its own mesh of k-points, that structure's gap is 1.0 eV in r²SCAN+U (a full calculation may find another magnetic order, and a gap that differs by about 1 eV).", "The relaxed crystal is itself among the listed phases, one from the Materials Project, and the Materials Project or the COD lists a sample in its space group.", "Occupations of the d shells' natural orbitals, out of 1 for each spin, with U = 1 eV on Cr: Cr, majority 0.98 × 2, 0.97, 0.95, 0.16 and minority 0.12, 0.06 × 2, 0.03 × 2.", "The electrons with a U may settle in several states, and this is the lowest that a search found in this cell.", "The crystal has moments on Nb, which has no U, and in our tests on such compounds the gap in r²SCAN+U was typically a third of HSE06's."]}, "run_times": {"relaxation_and_ground_state": ["r²SCAN+U single point, 14 runs (spin-polarised): from 7 s (8 atoms, 5×5×5 k-mesh, light settings) to 16 s (8 atoms, 7×7×7 k-mesh) on 4 vCPUs (AMD EPYC), summing to 2.7 min.", "r²SCAN+U single point (16 atoms, 64 k-points, spin-polarised, light settings): 9 s on 16 vCPUs (AMD EPYC).", "r²SCAN+U search for the lowest filling of the orbitals, 2 runs (spin-polarised, light settings): 5 s (16 atoms, 8 k-points) and 8 s (8 atoms, 16 k-points) on 4 vCPUs (AMD EPYC).", "r²SCAN+U relaxation (8 atoms, 5×5×5 k-mesh, spin-polarised, 5 steps): 15 s on 4 vCPUs (AMD EPYC).", "r²SCAN+U relaxation (16 atoms, 64 k-points, spin-polarised, 6 steps): 10 s on 16 vCPUs (AMD EPYC).", "r²SCAN+U single point with band energies, 2 runs (16 atoms, 150 k-points, spin-polarised): 12 s (bands at 35 k-points) and 14 s (bands at 68 k-points) on 16 vCPUs (AMD EPYC).", "Together these used 25 vCPU-minutes."]}}